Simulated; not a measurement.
{"formula": "YCoNiGe2", "space_group": "I-4m2", "property": "orbital make-up of the electronic states", "method": {"name": "r²SCAN, with Löwdin's projections of the states", "program": "our DFT code", "known_error": "In our tests on 61 crystals, our DFT code and VASP agreed within 0.05 eV on a centre and 1 point on a share nine times in ten, but another choice of orbitals often changes a share by 10 to 60% of itself, and typically moves a centre by 0.1 eV, or by 0.3 for an early metal's d and 0.7 for a metal's p."}, "notes": ["Our DFT code projects the states on free atoms' orbitals, made orthogonal by Löwdin's method, and our own script averages over energy, so counts and shares are approximate.", "A shell's centre is the mean energy of the middle 80% of its filled states, over all its element's atoms, and its marks are the means around their 10% and 90% points. Its count includes its share of the bonds, so a formally empty shell has one too.", "Energies are from the Fermi level, and states are counted down to −12 eV, or −17 for Y 4d, Ge 4s and Ge 4p. A shell may have gaps between its marks, so its centre is a mean and needn't be a level. Weight in a distant band can pull a mark far out, and the centre too.", "Densities of states are of both spins, and are converged to about 5%, except beside narrow peaks and in dips. Those at the Fermi level are averaged over about 0.1 eV, so beside a steep edge they take in its tail.", "The rest of the states lies in shells that aren't named, such as most elements' outer s, or in no orbital, as between the atoms. Most metals' empty p shells aren't projected on, so their neighbours' counts and shares take in part of that weight.", "The d shell of Y is wide enough to take in part of the neighbours' states, so its weight in the filled states and at the Fermi level can be too high.", "The remaining notes are on the crystal's structure and ground state.", "r²SCAN can give a metal moments that are too large, or that the real one lacks, and can choose the wrong order."], "values": {"filled_shells": {"Y 4d": {"electrons_per_atom": 2.2, "centre_eV": -2.74, "lower_mark_eV": -8.4, "upper_mark_eV": -0.4}, "Co 3d": {"electrons_per_atom": 7.9, "centre_eV": -2.1, "lower_mark_eV": -3.9, "upper_mark_eV": -0.7}, "Ni 3d": {"electrons_per_atom": 8.9, "centre_eV": -2.21, "lower_mark_eV": -3.7, "upper_mark_eV": -1.0}, "Ge 4s": {"electrons_per_atom": 1.4, "centre_eV": -9.42, "lower_mark_eV": -11.1, "upper_mark_eV": -5.1}, "Ge 4p": {"electrons_per_atom": 3.1, "centre_eV": -3.6, "lower_mark_eV": -6.3, "upper_mark_eV": -1.2}}, "states_at_the_fermi_level_per_eV_per_atom": 0.4, "mean_states_per_eV_per_atom_in_ranges_from_the_fermi_level": {"−1.5 to 0 eV": 0.84, "−0.3 to 0 eV": 0.45, "0 to 0.3 eV": 0.35, "0 to 1.5 eV": 0.43}, "shares_at_the_fermi_level_percent": {"Co 3d": 30, "Y 4d": 24, "Ge 4p": 20, "Ni 3d": 16, "Ge 4s": 3, "the rest": 8}, "states_at_the_fermi_level_per_eV_per_atom_of_its_element": {"Y 4d": 0.47, "Co 3d": 0.59, "Ni 3d": 0.33, "Ge 4s": 0.03, "Ge 4p": 0.19}}, "structure": {"cell": {"a": 4.022, "c": 9.838}, "sites": [["Y", "2a", 0, 0, 0], ["Co", "2c", 0, 0.5, 0.25], ["Ni", "2d", 0, 0.5, 0.75], ["Ge", "4e", 0, 0, 0.3712]], "relaxed_in": "r²SCAN", "starting_structure": "a calculated one from the Alexandria database"}, "ground_state": {"method": "r²SCAN", "program": "our DFT code", "energy_above_hull_meV_per_atom": 0, "magnetic_order": "ferromagnetic"}, "notes_on_the_results": {"notes": ["Within 1.5 eV of the Fermi level the density of states, per eV and atom and averaged over about 0.1 eV, is highest (1.54) at −1.00 eV. Within 1.5 eV of the Fermi level it is lowest (0.28) at the upper end of that range."]}, "run_times": {"this_property": ["Our DFT code, r²SCAN single point with density of states (5 atoms, 10×10×10 k-mesh, 18×18×18 k-mesh for the density of states, spin-polarised): 45 s on 16 vCPUs (AMD EPYC)."]}}